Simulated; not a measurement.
{"formula": "Nb2PdSe4S2", "space_group": "C2/m", "property": "one free layer's structure and bands, and the energy to peel it off the crystal", "method": {"name": "r²SCAN+rVV10", "program": "dft", "known_error": "In our tests its exfoliation energies lay within the wide scatter of measurements for three crystals and 35% under the one measurement for a fourth, and of gapless layers only graphene has been compared, whose work function it put 0.3 eV too low."}, "notes": ["The layer's values leave out spin–orbit coupling.", "The shortest contact between the crystal's layers is S–S.", "The layer was relaxed with about 14 Å of vacuum between its images, keeping its symmetry, and wasn't tested for distortions or unstable vibrations. Its cell is converged to about 0.3% by its stress, with any steps made between relaxations in fixed cells.", "The space group and the ground state are the bulk crystal's, as are the sizes of the errors in the later notes, though their warnings about the method hold for the layer too."], "caution": "Some of these results are doubtful; see the notes after them.", "values": {"exfoliation_energy_meV_per_Å2": 23.4, "exfoliation_energy_meV_per_atom": 82, "layer_band_gap_eV": 0.0, "layer_states_at_fermi_level_per_eV_per_atom": 0.18, "layer_band_overlap_eV": 0.46, "layer_work_function_eV": 5.47, "layer_magnetic_order": "none", "layer_thickness_between_outermost_nuclei_Å": 3.54, "layer_strain_when_freed_percent": {"least": -0.4, "greatest": 0.1}, "layer_spacing_in_the_crystal_Å": 6.06, "shortest_contact_between_layers_Å": 3.53}, "structure": {"free_layer": {"layer_group_in_its_standard_setting": "c2/m11", "cell": {"a": 3.341, "b": 9.529, "gamma": 100.1}, "columns": ["element", "x", "y", "height_Å"], "atoms": [["Pd", 0.0, 0.0, 0.0], ["Nb", 0.3532, 0.7065, -0.42], ["Nb", 0.6468, 0.2935, 0.42], ["Se", 0.1058, 0.2117, -1.446], ["Se", 0.7572, 0.5144, -1.373], ["Se", 0.2428, 0.4856, 1.373], ["Se", 0.8942, 0.7883, 1.446], ["S", 0.9191, 0.8381, -1.769], ["S", 0.0809, 0.1619, 1.769]], "relaxed_in": "r²SCAN+rVV10"}, "bulk_crystal": {"cell": {"a": 12.382, "b": 3.337, "c": 10.162, "beta": 114.88}, "sites": [["Pd", "2a", 0, 0, 0], ["Nb", "4i", 0.3241, 0, 0.7156], ["Se", "4i", 0.0015, 0, 0.2427], ["Se", "4i", 0.3402, 0, 0.4549], ["S", "4i", 0.2069, 0, 0.1236]], "relaxed_in": "r²SCAN+rVV10", "starting_structure": "a calculated one from the Open Quantum Materials Database"}}, "ground_state": {"method": "r²SCAN+rVV10", "program": "dft", "energy_above_hull_meV_per_atom": 4, "magnetic_order": "none"}, "notes_on_the_results": {"notes": ["The layer's bands overlap only slightly, and the method makes gaps too narrow, so the real layer may have one."]}, "run_times": {"this_property": ["r²SCAN+rVV10 single point, 14 runs (9 atoms): from 13 s (102 k-points, cell with vacuum) to 42 s (1,122 k-points) on 16 vCPUs (AMD EPYC), summing to 6.5 min.", "r²SCAN+rVV10 relaxation in a fixed cell, 5 runs (9 atoms, 102 k-points, cell with vacuum): from 17 s (5 steps) to 24 s (6 steps) on 16 vCPUs (AMD EPYC), summing to 1.7 min.", "r²SCAN+rVV10 single point with band energies, 3 runs (9 atoms, 102 k-points, cell with vacuum): from 13 s (bands at 30 k-points) to 16 s (bands at 114 k-points) on 16 vCPUs (AMD EPYC), summing to 44 s.", "Together these used 2.4 vCPU-hours."]}}